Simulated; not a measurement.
{"film": "amorphous In–Ga–Zn oxide (In:Ga:Zn = 1:3:2)", "defect": "an oxygen vacancy", "method": "Plane-wave PAW DFT in VASP 6.6.1, with the potentials In_d, Ga_d_GW, Zn, O and H, at 450 eV, in a periodic amorphous cell of about 72 metal atoms, made self-consistent at the one k-point (¼, ¼, ¼). Each run begins with a rough one in PBEsol, which in a charged cell gives a BRMIX warning, as it starts from neutral atoms. Every run is a single point at a structure that r²SCAN relaxed in our DFT code, in a cell that a learned potential had quenched. A defect's structure is a minimum from a search about one site. It needn't be the lowest there, nor its charge the stable one. The cell has one defect for about 100 O, and a uniform background cancels any charge. Its O are matched to the perfect film's by the least movement, which also names any vacant site, and a distance from the defect is from the nearest of that site and its H. r²SCAN and LAK are meta-GGAs, and HSE06 is a screened hybrid. A hyperfine coupling, as ESR or ENDOR sees it, is between the cell's one unpaired electron and a nucleus, with the atoms at rest, scalar relativity and no spin–orbit coupling. It has an isotropic (Fermi contact) part and a dipolar one, and its principal values include both. The core's polarisation is included for O, and left out for the metals. The nuclear g-factors are 5.586 for ¹H, −0.758 for ¹⁷O, 1.231 for ¹¹⁵In, 1.344 for ⁶⁹Ga and 0.350 for ⁶⁷Zn, from PySCF's table. An atom's spin is that within its own sphere, so the atoms' spins add up to less than one, and H's small sphere holds only about 37% of a neutral H atom's. The spread is the share of the atoms over which the spin lies, by the participation ratio of their spins' sizes. The pattern's standard deviation is that in field of all the ESR lines together, resolved splittings included, from the couplings of all the cell's In, Ga and H, taken as those isotopes, over all directions, at a g of 2 and in a much greater field. It isn't one line's width, and where one nucleus gives most of it, ESR may see separate lines. In, Ga and Zn count as bonded to O within 2.65, 2.35 and 2.5 Å, and to H within 2.45, 2.2 and 2.25, and H to O within 1.3.", "film's_making": "The film is modelled by 8 cubic, periodic and stoichiometric cells of 168 atoms, with no surface and no hydrogen of their own. A learned potential cooled each from a melt, at 10 K/ps from 1,900 to 700 K, at no pressure. r²SCAN relaxed the cells to zero pressure, though a cube keeps a shear stress of about 1 GPa, and aged them: it put a vacancy (neutral, and +2) or a proton at each O, or a hydride beside each metal atom, relaxed, undid that and relaxed again, and kept any form that was over 0.04 eV lower with no O–O or metal–metal bond. A wider search can still find lower ones. A sputtered or ALD film isn't made so, and its structure may differ.", "known_errors": "Such a form is almost never the stable one, and many sites have none. Of about 2,100, 99% lay over the mean of the two neighbouring charges in HSE06, and a neutral H atom by 1.7 to 3.2 eV. In eight small radicals in r²SCAN, each element's largest principal values were on average within 3% of those of PySCF with all electrons. In another, whose spin lies in a p orbital of O, r²SCAN's isotropic part there was 50% too large, and HSE06's 4%. At a Zn with spin in its d shell, the core's term that is left out can exceed the isotropic coupling. In six defects' cells in r²SCAN, four k-points moved the largest isotropic coupling by at most 3%, though in three the gap closed, so a larger cell, which wasn't tried, might not hold the electron so. LAK's and HSE06's values are at r²SCAN's structure, and would differ at their own. No second code has repeated a film.", "lab_check": "Against the largest principal values at ten nuclei, of interstitial Zn in ZnSe, H in CaF₂, muonium in MgO and the radicals ZnH, GaO and InO, HSE06's median miss was 5%, with eight within 30%, which passes our bars of 15% and three quarters. r²SCAN's was 5%, and LAK's 6%. But the only Ga and In among them, in GaO and InO, were 46 and 68% too small in HSE06, 30 and 44% in r²SCAN, and 10 and 12% in LAK. We found no measured coupling of a vacancy, or in a film.", "series": "Hyperfine couplings: oxygen vacancies in amorphous In–Ga–Zn oxide (In:Ga:Zn = 1:3:2)", "cell": {"name": "cell 6, site 142", "atoms_with_no_defect": "In12 Ga36 Zn24 O96", "side_Å": 12.77, "film's_density_g/cm³": 5.48}, "charge": "+1", "metals_about_the_vacant_site_in_the_perfect_film": "Ga2Zn", "atoms_within_4_Å_of_the_defect_or_described_below,_by_their_numbers_in_this_cell,_xyz_in_Å": "the vacant site: 0.00 0.00 0.00; Ga 32: 0.26 0.17 -1.66; Ga 30: 1.12 -0.31 1.23; O 153: -0.37 0.87 1.49; Zn 49: -1.97 -0.13 1.74; O 152: 2.82 0.03 0.50; O 87: 1.31 -2.27 1.20; O 137: -0.47 1.72 -2.27; O 105: -0.28 -1.31 -2.61; O 121: -1.66 -2.06 1.46; O 111: 1.98 0.14 -2.44; Ga 26: 0.07 2.65 2.02; O 104: 1.49 -0.45 3.11; Zn 64: -0.71 3.23 -1.17; Zn 54: 0.46 -3.63 0.12; Ga 19: 3.35 1.36 -0.69; Ga 13: -1.61 -2.49 -2.24; O 144: 1.84 2.38 2.19; O 123: 2.26 2.56 -1.59; O 124: -0.30 3.79 0.65; O 119: -3.09 -1.96 -1.31; O 81: -1.20 -3.68 -0.87; In 0: -1.45 2.29 -4.22; In 10: 4.38 -0.75 1.74", "electrons": "one more than O²⁻, OH⁻, H⁻ and H₂ need", "spin's_spread": {"r²SCAN": 0.036, "LAK": 0.038, "HSE06": 0.032}, "atom_with_the_most_spin_in_its_sphere": {"r²SCAN": "Ga 32", "LAK": "Ga 32", "HSE06": "Ga 32"}, "nuclei,_which_are_any_H_and_the_atoms_with_the_most_spin_or_contact_density": [{"nucleus": "⁶⁹Ga of atom 32", "neighbours": "O at 1.83, 1.84 and 1.89 Å; nearest metal Ga at 2.92 Å", "from_the_defect_Å": 1.68, "in_the_perfect_film": "O at 1.80, 1.82, 1.84 and 1.86 Å; nearest metal Ga at 2.81 Å", "moved_from_there_Å": 0.19, "spin_in_s,_p_and_d": {"r²SCAN": "0.105 0.118 0.005", "LAK": "0.107 0.115 0.003", "HSE06": "0.109 0.122 0.007"}, "isotropic_coupling_MHz": {"r²SCAN": 2008, "LAK": 2084, "HSE06": 2058}, "principal_values_MHz": {"r²SCAN": [1932, 1935, 2158], "LAK": [2005, 2007, 2241], "HSE06": [1979, 1982, 2213]}}, {"nucleus": "¹⁷O of atom 153", "neighbours_(and_how_many_O_each_metal_has)": "Zn at 1.90 Å (4 O), Ga at 1.91 Å (4 O), Ga at 1.93 Å (4 O)", "from_the_defect_Å": 1.77, "in_the_perfect_film": "Ga at 1.91 Å (4 O), Ga at 1.94 Å (4 O), Zn at 2.10 Å (4 O), Zn at 2.12 Å (4 O)", "moved_from_there_Å": 1.42, "spin_in_s,_p_and_d": {"r²SCAN": "0.010 0.053 0.000", "LAK": "0.010 0.059 0.000", "HSE06": "0.010 0.049 0.000"}, "isotropic_coupling_MHz": {"r²SCAN": -88, "LAK": -91, "HSE06": -88}, "principal_values_MHz": {"r²SCAN": [-77, -78, -110], "LAK": [-80, -80, -113], "HSE06": [-77, -78, -109]}}, {"nucleus": "¹⁷O of atom 137", "neighbours_(and_how_many_O_each_metal_has)": "Ga at 1.83 Å (3 O), Zn at 1.88 Å (5 O), In at 2.25 Å (6 O)", "from_the_defect_Å": 2.89, "in_the_perfect_film": "Ga at 1.82 Å (4 O), Zn at 1.90 Å (5 O), In at 2.24 Å (6 O)", "moved_from_there_Å": 0.19, "spin_in_s,_p_and_d": {"r²SCAN": "0.004 0.046 0.000", "LAK": "0.004 0.051 0.000", "HSE06": "0.004 0.045 0.000"}, "isotropic_coupling_MHz": {"r²SCAN": -32.2, "LAK": -34.5, "HSE06": -31.2}, "principal_values_MHz": {"r²SCAN": [-22.5, -22.8, -51.2], "LAK": [-24.7, -24.9, -53.9], "HSE06": [-21.5, -22.2, -49.9]}}, {"nucleus": "⁶⁹Ga of atom 30", "neighbours": "O at 1.88, 1.92, 1.93 and 1.96 Å; nearest metal Ga at 2.87 Å", "from_the_defect_Å": 1.7, "in_the_perfect_film": "O at 1.83, 1.84, 1.86 and 1.90 Å; nearest metal Ga at 2.82 Å", "moved_from_there_Å": 0.45, "spin_in_s,_p_and_d": {"r²SCAN": "0.017 0.021 0.011", "LAK": "0.015 0.017 0.011", "HSE06": "0.017 0.022 0.012"}, "isotropic_coupling_MHz": {"r²SCAN": 329, "LAK": 299, "HSE06": 322}, "principal_values_MHz": {"r²SCAN": [308, 312, 367], "LAK": [276, 280, 340], "HSE06": [300, 304, 362]}}, {"nucleus": "¹¹⁵In of atom 0", "neighbours": "O at 2.10, 2.17, 2.23, 2.25, 2.33 and 2.33 Å; nearest metal Zn at 3.27 Å", "from_the_defect_Å": 5.01, "in_the_perfect_film": "O at 2.17, 2.21, 2.23, 2.24, 2.24 and 2.32 Å; nearest metal In at 3.32 Å", "moved_from_there_Å": 0.12, "spin_in_s,_p_and_d": {"r²SCAN": "0.003 0.002 0.001", "LAK": "0.003 0.002 0.001", "HSE06": "0.003 0.002 0.001"}, "isotropic_coupling_MHz": {"r²SCAN": 93.6, "LAK": 76.8, "HSE06": 80.5}, "principal_values_MHz": {"r²SCAN": [91.1, 91.5, 98.3], "LAK": [74.1, 74.4, 81.9], "HSE06": [77.9, 78.2, 85.4]}}, {"nucleus": "¹¹⁵In of atom 10", "neighbours": "O at 2.06, 2.08, 2.12, 2.14 and 2.32 Å; nearest metal In at 3.24 Å", "from_the_defect_Å": 4.77, "in_the_perfect_film": "O at 2.05, 2.07, 2.10, 2.15 and 2.34 Å; nearest metal In at 3.22 Å", "moved_from_there_Å": 0.15, "spin_in_s,_p_and_d": {"r²SCAN": "0.002 0.002 0.001", "LAK": "0.002 0.003 0.001", "HSE06": "0.003 0.002 0.001"}, "isotropic_coupling_MHz": {"r²SCAN": 74.9, "LAK": 63.6, "HSE06": 67.0}, "principal_values_MHz": {"r²SCAN": [71.7, 72.0, 81.0], "LAK": [60.3, 60.5, 69.9], "HSE06": [63.9, 64.1, 73.0]}}], "ESR_pattern's_standard_deviation_mT": {"whole": {"r²SCAN": 82.4, "LAK": 84.9, "HSE06": 84.0}, "without_the_nucleus_that_adds_most": {"r²SCAN": 18.3, "LAK": 16.0, "HSE06": 17.0}}, "run_times": ["r²SCAN single point with spin, and hyperfine couplings, in VASP (167 atoms): 2,791 s on 16 vCPUs (Intel Xeon).", "LAK single point with spin, and hyperfine couplings, in VASP (167 atoms): 1,636 s on 16 vCPUs (AMD EPYC).", "HSE06 single point with spin, and hyperfine couplings, in VASP (167 atoms): 4,233 s on 32 vCPUs (Intel Xeon)."]}